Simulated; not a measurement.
{"property": "core-level binding energies and their shifts (XPS)", "surface": "bare Ir(111)", "species": "SiMeCl3 (trichloro(methyl)silane), after a reaction on the surface. It is split into CH3Cl2Si (bonded to the surface's Ir) and Cl (bonded to the surface's Ir). Within the adsorbate 1 Si–Cl bond opened.", "series": ["Core levels of the products of the adsorption of the methylchlorosilanes on bare Ir(111), changing the number of Cl", "Core levels of the products of the adsorption of SiMeCl3 on the close-packed faces of bare metals, changing the metal"], "slab": "The slab was cut from the bulk crystal, with 4 atomic layers. The lowest 2 are held at the bulk's places. Here its cell has 64 Ir, Si, C, 3 H and 3 Cl in all, on 1.02 nm², which makes 0.98 of the added species per nm².", "definition": "A binding energy is the energy that takes one electron out of that atom's core shell, with the other electrons relaxed and the nuclei held, as in the main line of an X-ray photoelectron spectrum (XPS). It counts from the Fermi level. For a shift from a gas, the clean face's work function is added. A shift is this line less the other, so that a positive one is a higher binding energy. Its initial-state part is the change in the depth of the shell's Kohn–Sham level without a hole, and its final-state part is the rest, which is negative where the hole is better screened. Satellites, multiplets and vibrations are left out.", "method": "Plane-wave PAW DFT in VASP 6.6.1, in r²SCAN, RPBE and PBEsol, all on that one structure, with a cutoff of 450 eV, real-space projectors, Gaussian smearing of 0.15 eV, a shifted 3×3 mesh, and the Coulomb kernel cut off across the vacuum. The PAW files are Ir, Si_GW, C, H and Cl_GW. Each energy is the difference of two self-consistent total energies, with and without the hole (ΔSCF). The hole is spherical and has no spin, and the rest of the core is frozen. The runs have no spin. The electron goes to the Fermi level. Our own classical correction, for a charge and its mirror image with the calculated dipole, takes out the repulsion of the hole's periodic images. Charges are Bader's, from critic2, and count the hole's own. They're only a rough guide to a shift, since a hole makes its atom's basin swell, and the border between two atoms of one element moves easily. So a species' gain of Bader electrons overstates what the hole draws from the slab, most of all where its atom is bonded to the surface. A bond here is a distance within about 0.4 Å of the sum of two covalent radii. For H that is 0.3 Å, so a line's fragment may be named without an H that bridges to the surface.", "scale": "The calculation gives only differences, so each functional is made to match one measured line of each element, which no shift depends on: Si 2p3/2 at 107.1 eV in SiH4 gas (our estimate from the 107.3 eV that Ozaki et al., 2016 give for Si 2p, which we take for the doublet's centre); Cl 2p3/2 at 207.39 eV in HCl gas (as given by Beach, 1985); C 1s at 290.84 eV in CH4 gas (as given by Wang and Chong, 2025); Ir 4f7/2 at 60.8 eV from the Fermi level in iridium (as given by the X-Ray Data Booklet).", "known_errors": "Our lab check was on faces of metals, clean and with atoms or small molecules. r²SCAN missed 19 measured shifts of the substrate's own top atoms by 0.07 eV on average, or 20% of their mean size (RPBE by 0.06 eV and PBEsol by 0.06 eV), and by 0.1 at most, and had the right sign in 15 of the 15 of 0.2 eV or more. It missed 34 binding energies by 0.20 eV on average, or 0.05% (RPBE by 0.26 eV and PBEsol by 0.27 eV), and by 0.7 at most. In a change of those from one species or surface to another it missed by 0.29 eV, or 23% of the changes' mean size. That met our own marks. It had no case like this one, with such a species on this sort of substrate, so these values' errors may be larger. On the molecules by which we chose the PAW files, r²SCAN's shifts differed on average from those of all-electron PySCF, whose whole core relaxes, by 0.18 eV for Si (7%; 6 molecules; 0.11 eV in the final-state part alone), 0.09 eV for Cl (3%; 7 molecules; 0.03 eV in the final-state part alone) and 0.05 eV for C (1%; 10 molecules; 0.03 eV in the final-state part alone). No all-electron calculation has tested the frozen core of Ir. In tests on Al, Cu or Ru, a line moved by 0.02 eV on average and 0.07 at most with the holes twice as far apart, at the same coverage (6 holes, in PBEsol); by 0.01 eV on average and 0.02 at most with a finer k-mesh (6 holes, in PBEsol); by 0.04 eV on average and 0.14 at most with a cutoff of 600 eV and exact projectors (6 holes, in r²SCAN). At the top of a tall species the holes' distance moved one by 0.11 eV. No thicker slab of a metal was tested. No shift of a surface species from a free molecule was checked against measurements, and such a one also has the error of the face's vacuum level. The lines are for this coverage, and include the field of the species in the other cells. In three PBEsol tests outside metals, a quarter of the coverage moved a line by 0.14 to 0.37 eV, or 14 to 27% of the species' change to the vacuum level. A line also depends on its structure: bonds 0.02 Å shorter moved one molecule's Hf 4f by 0.22 eV.", "substrate": {"about": "Its own lines are of a hole in a supercell of 64 atoms of the bulk crystal, at the slab's calculated lattice. The scales' crystals have lattices of their own, so even a pure metal's line can differ a little from the one that sets its scale.", "binding_energy_eV": {"Ir 4f7/2": {"r²SCAN": 60.81, "RPBE": 60.81, "PBEsol": 60.81}}, "clean_face's_work_function_eV": {"r²SCAN": 5.56, "RPBE": 5.35, "PBEsol": 5.64}, "work_function_with_the_species_in_r²SCAN_eV": 5.12}, "lines": [{"line": "Si 2p3/2", "atom": "Si1", "which_is": "Si in CH3Cl2Si, bonded to C and 2 Cl, and to Ir of the surface", "atoms_like_it_with_itself": 1, "bond_lengths_ang": {"C": [1.86], "Cl": [2.08, 2.2], "surface Ir": [2.29]}, "height_over_the_clean_face's_outermost_heavy_atom_ang": 2.4, "binding_energy_eV": {"r²SCAN": 100.7, "RPBE": 100.69, "PBEsol": 100.69}, "shifts": [{"from": "free SiMeCl3's Si bonded to C and 3 Cl", "eV": {"r²SCAN": -2.89, "RPBE": -2.89, "PBEsol": -2.67}, "initial-state_part_in_r²SCAN_eV": -0.27, "final-state_part_in_r²SCAN_eV": -2.62}], "in_r²SCAN": {"bader_charge_without_and_with_the_hole_e": [2.46, 1.42], "species'_gain_of_bader_electrons_with_the_hole": 1.25, "correction_for_the_hole's_images_already_included_eV": -0.03}}, {"line": "Cl 2p3/2", "atom": "Cl2", "which_is": "Cl, bonded to 3 Ir of the surface", "atoms_like_it_with_itself": 1, "bond_lengths_ang": {"surface Ir": [2.49, 2.5, 2.5]}, "height_over_the_clean_face's_outermost_heavy_atom_ang": 1.9, "binding_energy_eV": {"r²SCAN": 198.75, "RPBE": 198.83, "PBEsol": 198.88}, "shifts": [{"from": "free SiMeCl3's Cl bonded to Si", "eV": {"r²SCAN": -1.97, "RPBE": -2.0, "PBEsol": -1.74}, "initial-state_part_in_r²SCAN_eV": 1.74, "final-state_part_in_r²SCAN_eV": -3.71}], "in_r²SCAN": {"bader_charge_without_and_with_the_hole_e": [-0.37, 0.0], "species'_gain_of_bader_electrons_with_the_hole": 0.67, "correction_for_the_hole's_images_already_included_eV": 0.0}}, {"line": "C 1s", "atom": "C3", "which_is": "C in CH3Cl2Si, bonded to 3 H and Si", "atoms_like_it_with_itself": 1, "bond_lengths_ang": {"H": [1.09, 1.09, 1.09], "Si": [1.86]}, "height_over_the_clean_face's_outermost_heavy_atom_ang": 3.5, "binding_energy_eV": {"r²SCAN": 283.56, "RPBE": 283.64, "PBEsol": 283.59}, "shifts": [{"from": "free SiMeCl3's C bonded to 3 H and Si", "eV": {"r²SCAN": -1.77, "RPBE": -1.84, "PBEsol": -1.7}, "initial-state_part_in_r²SCAN_eV": 0.25, "final-state_part_in_r²SCAN_eV": -2.02}], "in_r²SCAN": {"bader_charge_without_and_with_the_hole_e": [-0.8, -1.42], "species'_gain_of_bader_electrons_with_the_hole": 0.7, "correction_for_the_hole's_images_already_included_eV": -0.12}}, {"line": "Cl 2p3/2", "atom": "Cl4", "which_is": "Cl in CH3Cl2Si, bonded to Si, and to Ir of the surface", "atoms_like_it_with_itself": 1, "bond_lengths_ang": {"Si": [2.2], "surface Ir": [2.51]}, "height_over_the_clean_face's_outermost_heavy_atom_ang": 2.6, "binding_energy_eV": {"r²SCAN": 198.81, "RPBE": 198.84, "PBEsol": 198.83}, "shifts": [{"from": "free SiMeCl3's Cl bonded to Si", "eV": {"r²SCAN": -1.91, "RPBE": -1.99, "PBEsol": -1.79}, "initial-state_part_in_r²SCAN_eV": 1.06, "final-state_part_in_r²SCAN_eV": -2.97}], "in_r²SCAN": {"bader_charge_without_and_with_the_hole_e": [-0.63, -0.06], "species'_gain_of_bader_electrons_with_the_hole": 0.66, "correction_for_the_hole's_images_already_included_eV": -0.03}}, {"line": "Cl 2p3/2", "atom": "Cl5", "which_is": "Cl in CH3Cl2Si, bonded to Si", "atoms_like_it_with_itself": 1, "bond_lengths_ang": {"Si": [2.08]}, "height_over_the_clean_face's_outermost_heavy_atom_ang": 3.3, "binding_energy_eV": {"r²SCAN": 198.73, "RPBE": 198.76, "PBEsol": 198.71}, "shifts": [{"from": "free SiMeCl3's Cl bonded to Si", "eV": {"r²SCAN": -1.99, "RPBE": -2.06, "PBEsol": -1.91}, "initial-state_part_in_r²SCAN_eV": 0.23, "final-state_part_in_r²SCAN_eV": -2.22}], "in_r²SCAN": {"bader_charge_without_and_with_the_hole_e": [-0.75, -0.04], "species'_gain_of_bader_electrons_with_the_hole": 0.68, "correction_for_the_hole's_images_already_included_eV": -0.09}}, {"line": "Ir 4f7/2", "atom": "Ir6", "which_is": "surface Ir bonded to 9 Ir, and to Si of the species", "atoms_like_it_with_itself": 1, "bond_lengths_ang": {"Ir": "2.69 to 2.76", "species Si": [2.29]}, "height_over_the_clean_face's_outermost_heavy_atom_ang": 0.1, "binding_energy_eV": {"r²SCAN": 60.53, "RPBE": 60.53, "PBEsol": 60.51}, "shifts": [{"from": "the substrate's own line", "eV": {"r²SCAN": -0.28, "RPBE": -0.28, "PBEsol": -0.3}, "initial-state_part_in_r²SCAN_eV": -0.52, "final-state_part_in_r²SCAN_eV": 0.24}], "in_r²SCAN": {"bader_charge_without_and_with_the_hole_e": [-0.63, -0.74], "correction_for_the_hole's_images_already_included_eV": 0.0}}, {"line": "Ir 4f7/2", "atom": "Ir7", "which_is": "surface Ir bonded to 9 Ir, and to Cl of the species", "atoms_like_it_with_itself": 4, "bond_lengths_ang": {"Ir": "2.63 to 2.79", "species Cl": [2.5]}, "height_over_the_clean_face's_outermost_heavy_atom_ang": 0.0, "binding_energy_eV": {"r²SCAN": 60.44, "RPBE": 60.44, "PBEsol": 60.46}, "shifts": [{"from": "the substrate's own line", "eV": {"r²SCAN": -0.37, "RPBE": -0.37, "PBEsol": -0.35}, "initial-state_part_in_r²SCAN_eV": -0.36, "final-state_part_in_r²SCAN_eV": -0.01}], "in_r²SCAN": {"bader_charge_without_and_with_the_hole_e": [0.04, -0.11], "range_of_the_like_atoms'_initial-state_shifts_from_this_one_eV": [-0.01, 0.11], "correction_for_the_hole's_images_already_included_eV": 0.0}}], "agreement_of_the_functionals": {"shifts_whose_sign_they_agree_on": 7, "shifts_whose_sign_they_disagree_on": 0, "their_mean_span": "0.15 eV, or 9% of the shifts' mean size"}, "clean_face's_top_atoms'_binding_energies_in_r²SCAN_eV": ["Ir bonded to 9 Ir, 0.0 Å deep: 60.34", "Ir bonded to 12 Ir, 2.2 Å deep: 60.96"], "structure": {"about": "In Å, with z along the outward normal. The atoms with lines are numbered, and the rest of the species and the slab's nearest atoms follow.", "cell_ang": [[10.844, 0.0, 0.0], [-5.422, 9.391, 0.0], [0.0, 0.0, 22.0]], "atoms": ["Si1 0.00 0.00 0.00", "Cl2 -1.51 4.22 -0.43", "C3 0.94 1.15 1.12", "Cl4 1.11 -1.89 0.20", "Cl5 -1.78 -0.43 0.98", "Ir6 -0.15 0.30 -2.26", "Ir7 -1.52 2.62 -2.35", "H 0.95 0.77 2.14", "H 0.46 2.13 1.10", "H 1.96 1.27 0.76", "Ir -2.90 5.00 -2.35", "Ir -0.11 5.02 -2.34", "Ir 1.21 -2.05 -2.30", "Ir -1.50 1.10 -4.51", "Ir -2.86 3.43 -4.54", "Ir -0.15 3.43 -4.54", "Ir -2.88 0.29 -2.37", "Ir 1.24 2.64 -2.38", "Ir 2.58 0.32 -2.38", "Ir -4.26 2.63 -2.37", "Ir -1.54 -2.06 -2.38", "Ir -0.15 -1.26 -4.52", "Ir 1.19 1.08 -4.54"]}, "run_times": ["the ground state of a slab in VASP, in PBEsol and then RPBE and then r²SCAN (72 atoms): 2,579 s on 16 vCPUs (AMD EPYC).", "a core hole of a slab in VASP, in PBEsol and then RPBE and then r²SCAN, 7 runs (72 atoms): 1,794 to 2,771 s each on 16 vCPUs (AMD EPYC, Intel Xeon)."]}